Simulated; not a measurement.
{"formula": "GaP", "space_group": "F-43m", "property": "a dopant's or impurity's charge states, levels and formation energy", "of": {"defect": "B on P's site"}, "series": ["Guests on P's site in GaP (F-43m)", "B on P's site in different crystals"], "results": {"r²SCAN": {"method": {"name": "r²SCAN supercell at one k-point, searched from several starting structures in PBEsol, corrected for its size, and set against HSE06's band edges, with the energies of the states that are stable or nearly so from a larger supercell of 128 atoms", "program": "VASP 6.6.1 for the supercells and the alignment of the band edges, and our DFT code for the host's permittivities, gap in HSE06 and competing phases, with our own scripts for the search, the relaxations and the size correction", "known_error": "As it's run here, against 16 measured levels of s and p elements on a site (12 in Si or Ge), this method was 0.09 eV off on average, or 7% of the gap (34% at worst), where guessing mid-gap is 31% off. That passed our mark. It gave no value for 2 more. The tests of the method as it's run here weren't blind: the calculation, and our rules for which values count, were refined after results on those cases had been seen, though nothing was fitted to them. Formation energies were checked only for 8 interstitial 3d metals in Si, and were 0.43 eV (16%) from measured ones on average, and mostly too low.", "formation_energies": "They are VASP's, all lowered by 0.03 eV, which is our DFT code's difference from it on single points at a charge of −2, each with its own elements. That is because VASP's PAW files here are lighter."}, "values": {"host_band_gap_in_HSE06_eV": 2.26, "stable_charges": [0, -1, -2], "further_charges_may_be_stable": true, "transition_levels": [{"charges": "0/-1", "above_valence_band_eV": null, "below_conduction_band_eV": null}, {"charges": "-1/-2", "above_valence_band_eV": 0.54, "below_conduction_band_eV": 1.72}], "formation_energy_with_fermi_level_at_valence_band_top_eV": {"0": 3.12, "-1": 3.31, "-2": 3.85}, "formation_energy_with_fermi_level_in_mid_gap_eV": 1.59, "growth_for_these_energies": {"favours_the_defect": "most", "chemical_potentials_from_elements_at_0_K_eV": {"B": -0.2, "P": -1.05}, "in_equilibrium_with": ["elemental Ga", "solid B₆P from the Materials Project"]}, "unpaired_electrons": {"0": null, "-1": 1, "-2": 0}}, "bader_charges": {"method": "Bader's partition of r²SCAN's density in our DFT code, on VASP's structures and spins, in units of e. They are usually much smaller than formal charges.", "by_the_cell's_charge": {"0": {"guest": -0.69, "atom_that_it_replaces": -0.92, "nearest_neighbours": [{"element": "Ga", "count": 4, "mean_charge": 0.79, "in_the_perfect_crystal": 0.92}]}, "−1": {"guest": -0.71, "atom_that_it_replaces": -0.92, "nearest_neighbours": [{"element": "Ga", "count": 4, "mean_charge": 0.78, "in_the_perfect_crystal": 0.92}]}, "−2": {"guest": -0.73, "atom_that_it_replaces": -0.92, "nearest_neighbours": [{"element": "Ga", "count": 4, "mean_charge": 0.77, "in_the_perfect_crystal": 0.92}]}}}, "second_code": {"method": "Our DFT code repeated the stable states in r²SCAN as single points on VASP's structures and spins, with its own PAW files and its own energies of the elements. It then searched each for a lower electronic state, with the spin free and the atoms held. The structures, the band edges, any change in a larger supercell and any hydrogen-like estimate are taken from the first calculation, so those aren't checked.", "levels_above_valence_band": {"(−1/−2)": {"VASP_eV": 0.54, "dft_eV": 0.52, "difference_as_percent_of_the_gap": -0.7}}, "formation_energy_from_the_elements_in_mid_gap": {"VASP_eV": 2.46, "dft_eV": 2.43, "difference_as_percent": -1.1}, "search_by_charge": {"0": "It found no state more than 0.05 eV lower.", "−1": "It found no state more than 0.05 eV lower.", "−2": "It found no state more than 0.05 eV lower."}}}, "HSE06": {"method": {"name": "HSE06 supercell at one k-point, with the atoms relaxed from where r²SCAN left them after a search in PBEsol, and corrected for its size, with r²SCAN's changes of energy in a larger supercell of 128 atoms", "program": "Our DFT code, after the semilocal runs in VASP 6.6.1, with our own scripts for the search, the relaxations and the size correction", "known_error": "As it's run here, against 18 measured levels of s and p elements on a site (13 in Si or Ge), this method was 0.08 eV off on average, or 9% of the gap (36% at worst), and mostly too high, where guessing mid-gap is 32% off. That passed our mark. The tests of the method as it's run here weren't blind: the calculation, and our rules for which values count, were refined after results on those cases had been seen, though nothing was fitted to them."}, "values": {"host_band_gap_eV": 2.26, "stable_charges": [0, -1, -2], "further_charges_may_be_stable": true, "transition_levels": [{"charges": "0/-1", "above_valence_band_eV": 0.25, "below_conduction_band_eV": 2.01, "doubt": "Its hole may be widely spread, which in so small a cell makes it too deep"}, {"charges": "-1/-2", "above_valence_band_eV": 0.65, "below_conduction_band_eV": 1.61}], "capture_of_a_carrier": {"charge_before": -1, "captures": "electron", "zero_phonon_line_eV": 1.61, "relaxation_energy_eV": 0.26, "mean_phonon_energy_meV": 44, "huang_rhys_factor": 5.8, "classical_barrier_to_nonradiative_capture_eV": 1.78, "emission_peak_if_radiative_eV": 1.35, "emission_width_at_300_K_eV": 0.3}}}, "DD-RSH-CAM": {"method": {"name": "DD-RSH-CAM supercell at one k-point, with the atoms relaxed from where r²SCAN left them after a search in PBEsol, and corrected for its size, with r²SCAN's changes of energy in a larger supercell of 128 atoms", "program": "Our DFT code, after the semilocal runs in VASP 6.6.1, with our own scripts for the search, the relaxations and the size correction", "known_error": "As it's run here, against 16 measured levels of s and p elements on a site (13 in Si or Ge), this method was 0.10 eV off on average, or 10% of the gap (42% at worst), and mostly too high, where guessing mid-gap is 31% off. That passed our mark. It gave no value for 2 more. The tests of the method as it's run here weren't blind: the calculation, and our rules for which values count, were refined after results on those cases had been seen, though nothing was fitted to them."}, "values": {"host_band_gap_eV": 2.31, "stable_charges": [0, -1, -2], "further_charges_may_be_stable": true, "transition_levels": [{"charges": "0/-1", "above_valence_band_eV": 0.35, "below_conduction_band_eV": 1.96, "doubt": "Its hole may be widely spread, which in so small a cell makes it too deep"}, {"charges": "-1/-2", "above_valence_band_eV": 0.75, "below_conduction_band_eV": 1.56}], "capture_of_a_carrier": {"charge_before": -1, "captures": "electron", "zero_phonon_line_eV": 1.56, "relaxation_energy_eV": 0.25, "mean_phonon_energy_meV": 44, "huang_rhys_factor": 5.6, "classical_barrier_to_nonradiative_capture_eV": 1.75, "emission_peak_if_radiative_eV": 1.31, "emission_width_at_300_K_eV": 0.29}}}}, "formation_energy_from_the_elements_in_mid_gap": {"about": "The guest comes from its element at 0 K, and any atom that it replaces returns to its own, so no compound limits their chemical potentials. The Fermi level is in the middle of HSE06's gap, and each method has its own lowest charge there. The elements have r²SCAN's structures and magnetic orders in each method, but for weak moments and moves worth under 0.05 eV, and any change that r²SCAN found in a larger supercell is added in each. Unless it's noted otherwise, the r²SCAN and rev-vdW-DF2 values are VASP's, shifted by our DFT code's difference from it on single points in r²SCAN. The HSE06 value comes from the same code and supercells as its levels, with no dispersion forces. The rev-vdW-DF2 value comes from single points in VASP on r²SCAN's structures and spins, at each charge within 0.5 eV of the lowest in r²SCAN. HSE06's and rev-vdW-DF2's formation energies haven't been checked against measurements.", "r²SCAN": {"program": "VASP, shifted towards our DFT code", "charge": -2, "energy_eV": 2.43}, "HSE06": {"program": "our DFT code", "charge": -2, "energy_eV": 2.54, "by_charge_with_fermi_level_at_valence_band_top_eV": {"0": 3.9, "−1": 4.15, "−2": 4.8}}, "rev-vdW-DF2": {"program": "VASP, shifted towards our DFT code", "charge": -2, "energy_eV": 2.0}, "agreement": {"on_the_sign": "they agree", "spread_eV": 0.54, "spread_as_percent_of_the_mean_size": 23}}, "explaining_quantities": {"about": "These are for the first supercell, and the charges that came out stable, except those whose energy is only an estimate. Each functional relaxes from the last one's structure, and stops once it's predicted to gain under 8 meV more (16 in r²SCAN, after its first step), so distances may be a few hundredths of an Å off its own minimum, or still the last one's. One k-point can split bonds that should be equal, by as much as 6% for a soft centre in a narrow gap, and so a splitting of that size doesn't show a real distortion. A guest's move off its site may be false too. Orbitals are Kohn–Sham ones at the supercell's one k-point, which misses the band edges, and count from that functional's own valence-band top with no correction for the cell's charge, so they aren't transition levels. The nearest atoms needn't all be bonded.", "host_band_edges_on_r²SCAN's_structure_with_the_mean_potentials_aligned": {"r²SCAN": {"valence_band_top_eV": 0.0, "conduction_band_bottom_eV": 1.85}, "HSE06": {"valence_band_top_eV": -0.25, "conduction_band_bottom_eV": 2.01}}, "host_static_permittivity_in_r²SCAN_principal_values": [11.4, 11.4, 11.4], "r²SCAN": {"moments_and_shares": "within VASP's atomic spheres", "nearest_atoms_of_the_replaced_atom_Å": {"Ga": [2.36, 2.36, 2.36, 2.36]}, "by_charge": {"0": {"is_settled": false, "nearest_atoms_Å": {"Ga": [2.07, 2.07, 2.15, 2.15]}, "guest_off_its_site_Å": 0.04, "largest_move_of_a_host_atom_Å": 0.27, "the_cell's_moment_μB": 0, "highest_filled_orbital": {"eV": -0.3, "percent_on_the_guest": 14}, "lowest_empty_orbital": {"eV": 0.23, "percent_on_the_guest": 11}}, "-1": {"nearest_atoms_Å": {"Ga": [2.07, 2.07, 2.12, 2.12]}, "guest_off_its_site_Å": 0.01, "largest_move_of_a_host_atom_Å": 0.28, "the_cell's_moment_μB": 1, "moment_on_the_guest_μB": 0.12, "highest_filled_orbital": {"eV": 0.09, "percent_on_the_guest": 8}, "lowest_empty_orbital": {"eV": 0.37, "percent_on_the_guest": 13}}, "-2": {"nearest_atoms_Å": {"Ga": [2.07, 2.07, 2.07, 2.07]}, "guest_off_its_site_Å": 0.03, "largest_move_of_a_host_atom_Å": 0.31, "the_cell's_moment_μB": 0, "highest_filled_orbital": {"percent_on_the_guest": 11}, "lowest_empty_orbital": {"eV": 2.33, "percent_on_the_guest": 0}}}}, "HSE06": {"moments_and_shares": "Hirshfeld's and Voronoi's, in our DFT code", "nearest_atoms_of_the_replaced_atom_Å": {"Ga": [2.36, 2.36, 2.36, 2.36]}, "by_charge": {"0": {"nearest_atoms_Å": {"Ga": [2.07, 2.07, 2.2, 2.2]}, "guest_off_its_site_Å": 0.09, "largest_move_of_a_host_atom_Å": 0.26, "the_cell's_moment_μB": 0, "highest_filled_orbital": {"eV": -0.44, "percent_on_the_guest": 12}, "lowest_empty_orbital": {"eV": 0.47, "percent_on_the_guest": 18}}, "-1": {"nearest_atoms_Å": {"Ga": [2.08, 2.08, 2.15, 2.15]}, "guest_off_its_site_Å": 0.05, "largest_move_of_a_host_atom_Å": 0.26, "the_cell's_moment_μB": 1, "moment_on_the_guest_μB": 0.23, "highest_filled_orbital": {"eV": 0.01, "percent_on_the_guest": 8}, "lowest_empty_orbital": {"eV": 0.73, "percent_on_the_guest": 22}}, "-2": {"nearest_atoms_Å": {"Ga": [2.07, 2.07, 2.07, 2.07]}, "guest_off_its_site_Å": 0.03, "largest_move_of_a_host_atom_Å": 0.31, "the_cell's_moment_μB": 0, "highest_filled_orbital": {"eV": 0.14, "percent_on_the_guest": 12}, "lowest_empty_orbital": {"eV": 2.75, "percent_on_the_guest": 1}}}}, "DD-RSH-CAM": {"moments_and_shares": "Hirshfeld's and Voronoi's, in our DFT code", "nearest_atoms_of_the_replaced_atom_Å": {"Ga": [2.36, 2.36, 2.36, 2.36]}, "by_charge": {"0": {"nearest_atoms_Å": {"Ga": [2.07, 2.08, 2.19, 2.19]}, "guest_off_its_site_Å": 0.09, "largest_move_of_a_host_atom_Å": 0.26, "the_cell's_moment_μB": 0, "highest_filled_orbital": {"eV": -0.4, "percent_on_the_guest": 15}, "lowest_empty_orbital": {"eV": 0.63, "percent_on_the_guest": 18}}, "-1": {"nearest_atoms_Å": {"Ga": [2.08, 2.08, 2.15, 2.15]}, "guest_off_its_site_Å": 0.04, "largest_move_of_a_host_atom_Å": 0.26, "the_cell's_moment_μB": 1, "moment_on_the_guest_μB": 0.23, "highest_filled_orbital": {"eV": 0.03, "percent_on_the_guest": 9}, "lowest_empty_orbital": {"eV": 0.88, "percent_on_the_guest": 22}}, "-2": {"nearest_atoms_Å": {"Ga": [2.07, 2.07, 2.07, 2.07]}, "guest_off_its_site_Å": 0.03, "largest_move_of_a_host_atom_Å": 0.31, "the_cell's_moment_μB": 0, "highest_filled_orbital": {"eV": 0.16, "percent_on_the_guest": 13}, "lowest_empty_orbital": {"eV": 2.81, "percent_on_the_guest": 1}}}}}, "structure": {"host": {"relaxed_in": "r²SCAN", "relaxed_by": "our DFT code", "cell": {"a": 5.452}, "sites": [["Ga", "4a", 0, 0, 0], ["P", "4c", 0.25, 0.25, 0.25]], "starting_structure": "a measured one from the Crystallography Open Database"}, "defect_in_r²SCAN": {"supercell_vectors_Å": [[-8.178, 0.0, 8.178], [0.0, 8.178, 8.178], [-8.178, 8.178, 0.0]], "the_16_nearest_atoms_from_the_guest_by_charge_Å": {"0, not settled": [["Ga", -1.2, -1.17, -1.21], ["Ga", 1.2, -1.16, 1.21], ["Ga", 1.19, 1.33, -1.19], ["Ga", -1.19, 1.33, 1.2], ["P", 2.69, 0.03, -2.68], ["P", -2.68, 0.03, 2.69], ["P", 2.71, -2.68, 0.02], ["P", -2.71, -2.68, -0.01], ["P", -0.01, -2.68, -2.71], ["P", 0.01, -2.68, 2.71], ["P", -2.7, 0.0, -2.7], ["P", 2.71, 0.0, 2.71], ["P", -2.7, 2.74, 0.01], ["P", 0.01, 2.74, -2.7], ["P", 2.71, 2.74, 0.0], ["P", 0.0, 2.74, 2.71]], "-1": [["Ga", -1.2, -1.19, -1.2], ["Ga", 1.2, -1.19, 1.2], ["Ga", -1.19, 1.27, 1.2], ["Ga", 1.2, 1.27, -1.19], ["P", -2.69, 0.01, 2.7], ["P", 2.7, 0.01, -2.69], ["P", -2.69, -0.02, -2.7], ["P", -2.7, -2.7, -0.01], ["P", 2.71, -2.7, 0.02], ["P", 2.7, -0.02, 2.7], ["P", -0.01, -2.7, -2.7], ["P", 0.02, -2.7, 2.71], ["P", -2.7, 2.72, 0.02], ["P", 0.02, 2.72, -2.7], ["P", 2.71, 2.72, -0.01], ["P", -0.01, 2.72, 2.71]], "-2": [["Ga", -1.2, 1.17, 1.21], ["Ga", 1.22, 1.17, -1.2], ["Ga", -1.18, -1.22, -1.18], ["Ga", 1.19, -1.22, 1.18], ["P", 0.04, 2.67, -2.7], ["P", -2.7, 2.67, 0.04], ["P", -2.69, -0.06, -2.69], ["P", -0.02, 2.67, 2.71], ["P", 2.71, 2.67, -0.02], ["P", 2.7, -0.05, 2.7], ["P", 2.71, -0.02, -2.7], ["P", -2.71, -0.02, 2.71], ["P", -0.01, -2.73, -2.7], ["P", -2.7, -2.73, -0.01], ["P", 0.02, -2.73, 2.7], ["P", 2.71, -2.73, 0.02]]}}}, "notes": {"on all the methods": ["Charges from 0 to −2 were calculated, in a supercell of 54 atoms whose images lie 11.6 Å apart. There, at one mean-value k-point, away from Γ, VASP relaxed 21 defect structures with PBEsol, and then, with r²SCAN, the best at each charge that the defect held. A relaxation stops, often at its first step in the second functional, once it is predicted to gain under 4 meV more in the first or 8 meV in the second (16 after its first step), and that gain is counted. One that runs out of steps may have up to 50 meV left. The size correction (after Kumagai and Oba) uses a static permittivity of 11.4. Of the structures in PBEsol, 12 began from random distortions, at charges of 0, −1 and −2. Where PBEsol left other forms near the best there, the lowest few were relaxed in r²SCAN too. That stage found no clearly lower state that is counted.", "Only the nearest neighbours are listed, so longer bonds may be left out.", "Every value leaves out spin–orbit coupling, which in r²SCAN narrows the host's gap by 0.03 eV (1%).", "The host was relaxed with its symmetry kept. On a coarser k-mesh that both codes took, VASP's gap with the supercell's PAW files differs from our DFT code's in HSE06 by +0.000 eV (+0.0%), and in DD-RSH-CAM by +0.011 eV (+0.5%).", "DD-RSH-CAM's share of exact exchange comes from the electronic permittivity in r²SCAN, and wasn't made self-consistent. Fitted to the screening in the random-phase approximation on r²SCAN's bands, its inverse range is 1.25 Å⁻¹.", "The search can still miss a lower structure. In 91 settled defects of a random sample, twelve further random starting structures at each charge that they held lowered the least energy at some Fermi level by over 0.1 eV in 11, in r²SCAN's first supercell. The median of those falls was 0.4 eV (17% of the gap), and the largest 1.9 eV. Counting unstable charges too, 27 of 424 states fell by over 0.1 eV. This record's values include no such further random structures.", "To scale any error here, 0.1 eV is 4.4% of this crystal's gap in HSE06. The tests and other runs of ours that the methods' notes cite mostly used earlier builds of the programs."], "on r²SCAN": ["Aligned by the mean electrostatic potential, HSE06's valence-band top lies 0.25 eV below r²SCAN's, and its conduction-band bottom 0.16 eV above r²SCAN's, whose gap is 1.85 eV with the supercell's settings. Unless it is said below, a deep level stays put while those edges move, so its depth changes by that edge's shift.", "With r²SCAN, VASP also relaxed the states that are stable or nearly so in a larger supercell, of 128 atoms whose images lie 15.4 Å apart, and corrected them likewise. That changed their energies by +0.17 eV at 0, +0.09 eV at −1 and −0.03 eV at −2. The results include those changes, while the structures and the relaxation that follows a capture are the first cell's. Any other charge takes the change of the nearest one that was repeated. Counting from the valence-band top, the first cell alone gave (0/−1) at 0.27 eV; (−1/−2) at 0.66 eV. Not all of that is settled. A still larger cell might move (−1/−2) by up to as much again, either way.", "At a charge of 0 and −1 the hole has a wide orbital made of the band's own states, so that hole's energy is counted from the valence-band top, and moves with it from r²SCAN to HSE06. It isn't clear whether one of its orbitals shifts with a band edge from r²SCAN to HSE06, which leaves its donor level and its acceptor level unsettled.", "At a charge of −2, it has 4 Ga at 2.07 Å, where P had 4 Ga at 2.36 Å. At a charge of −1, with one unpaired electron and 53% of the atoms' spin on one B, two P and two Ga, it has 4 Ga at 2.07 to 2.12 Å, where P had 4 Ga at 2.36 Å. At a charge of 0, it has 4 Ga at 2.07 to 2.15 Å, where P had 4 Ga at 2.36 Å.", "The following capture's numbers are only for information, and aren't settled, since a carrier has a wide orbital, which so small a cell confines. At a charge of −1 the defect can capture an electron from the conduction-band bottom, which frees 1.72 eV. The atoms then move, by 1.1 amu^½ Å in mass-weighted distance, and give 0.13 eV to phonons, so the emission peaks at 1.59 eV. Of that relaxation, 0.05 eV is the correction for the cell's size, mostly for the ions' polarisation beyond it. The motion and its forces are only those within the cell. By the forces that set off that motion, the phonons' mean energy is 43 meV, and so the Huang–Rhys factor is 3.1. That makes the band 0.18 eV wide at half its height in the cold, and 0.22 eV at 300 K. The two states' parabolas cross 4.7 eV up, which is the classical barrier to capture without light. Any error in HSE06's gap passes into these energies.", "The spin isn't settled, since in the first supercell, with two unpaired electrons the charge of 0 lies only about 0.04 eV higher than with none. No run was made at a positive charge, since the search stops where PBEsol shows no level of the defect's own for more holes, so such a state isn't ruled out.", "These further numbers aren't settled. At a charge of −1 the search for a trapped hole found one that is bound by 0.87 eV, but only 17% of it lies on its leading atom. The distortion that traps the hole costs 0.19 eV, so that its light would peak at 1.19 eV.", "These numbers aren't settled, and are only for information. Counted from the valence-band top, the runs put the level (0/−1) at 0.20 eV.", "With the Fermi level less than 0.34 eV below the conduction-band bottom its energy is below zero, so it would form until it had pushed the Fermi level back.", "The chemical potentials rest on energies at 0 K in r²SCAN, by our DFT code, of the elements, the host and any competing phases, each relaxed within its symmetry and searched for lower magnetic states in small cells. Those phases were picked from lists of known and predicted crystals by earlier calculations and learned potentials' estimates, so one may have been missed. Unmeasured cells that seem to be only the host with a little of the guest weren't counted."], "on HSE06": ["Our DFT code then relaxed the perfect cell and four of the defect's structures in HSE06, on the same lattice. The perfect cell's atoms hardly moved. The valence-band top is the perfect cell's highest level, moved by HSE06's step from its k-point to the true top, and the gap of 2.3 eV is HSE06's by our DFT code.", "A carrier that is widely spread in r²SCAN isn't shown to be localised in the hybrid. In so small a cell such a hole's exchange with itself and the size correction tend to make its level too deep, and it may really be shallow.", "At each structure's end our DFT code searched for a lower electronic state, with the net spin free. The atoms were held in that search, so it can miss a state that is lower only once they have moved. For the states that count it found none more than 0.03 eV lower.", "With r²SCAN, VASP also relaxed the states that are stable or nearly so in a larger supercell, of 128 atoms whose images lie 15.4 Å apart, and corrected them likewise. That changed their energies by +0.17 eV at 0, +0.09 eV at −1 and −0.03 eV at −2. HSE06 wasn't run in that cell, and its energies at those charges are given the same changes. A still larger cell might move a level by up to as much again, either way. Any other charge takes the change of the nearest one that was repeated.", "As the Fermi level rises through the gap, the defect's charge goes from 0 to −1, then −2. (0/−1) lies 0.25 eV above the valence-band top and 2.01 eV below the conduction-band bottom. (−1/−2) lies 0.65 eV above the valence-band top and 1.61 eV below the conduction-band bottom. No positive state was found to be stable in the gap.", "Counting from the valence-band top, the study from r²SCAN's energies, in the same gap, has (0/−1) at 0.20 eV; (−1/−2) at 0.54 eV. Not all of that study's levels are settled.", "At a charge of −2, it has 4 Ga at 2.07 Å, where P had 4 Ga at 2.36 Å. At a charge of −1, with one unpaired electron and 63% of the atoms' spin on one B, two P and two Ga, it has 4 Ga at 2.08 to 2.15 Å, where P had 4 Ga at 2.36 Å. At a charge of 0, it has 4 Ga at 2.07 to 2.20 Å, where P had 4 Ga at 2.36 Å.", "The defect's own relaxation in HSE06 gained 0.04 eV at 0, 0.02 eV at −1 and 0.01 eV at −2.", "At a charge of −1 the defect can capture an electron from the conduction-band bottom, which frees 1.61 eV. The atoms then move, by 1.7 amu^½ Å in mass-weighted distance, and give 0.26 eV to phonons, so the emission peaks at 1.35 eV. Of that relaxation, 0.06 eV is the correction for the cell's size, mostly for the ions' polarisation beyond it. The motion and its forces are only those within the cell. By the forces that set off that motion, the phonons' mean energy is 44 meV, and so the Huang–Rhys factor is 5.8. That makes the band 0.25 eV wide at half its height in the cold, and 0.30 eV at 300 K. The two states' parabolas cross 1.8 eV up, which is the classical barrier to capture without light. Any error in HSE06's gap passes into these energies. Stiff modes rule the phonons' mean energy, so the Huang–Rhys factor is a lower bound. This hybrid's light, as it's calculated here, wasn't checked against measurement.", "No run was made at a positive charge, since the search stops where PBEsol shows no level of the defect's own for more holes, so such a state isn't ruled out."], "on DD-RSH-CAM": ["Our DFT code then relaxed the perfect cell and four of the defect's structures in DD-RSH-CAM, on the same lattice. The perfect cell's atoms hardly moved. The valence-band top is the perfect cell's highest level, moved by DD-RSH-CAM's step from its k-point to the true top, and the gap of 2.3 eV is DD-RSH-CAM's by our DFT code. DD-RSH-CAM's share of exact exchange falls from 100% at short range to 11% at long range, which is the inverse of the crystal's electronic permittivity, and is half way between at 0.4 Å.", "A carrier that is widely spread in r²SCAN isn't shown to be localised in the hybrid. In so small a cell such a hole's exchange with itself and the size correction tend to make its level too deep, and it may really be shallow.", "At each structure's end our DFT code searched for a lower electronic state, with the net spin free. The atoms were held in that search, so it can miss a state that is lower only once they have moved. For the states that count it found none more than 0.03 eV lower.", "With r²SCAN, VASP also relaxed the states that are stable or nearly so in a larger supercell, of 128 atoms whose images lie 15.4 Å apart, and corrected them likewise. That changed their energies by +0.17 eV at 0, +0.09 eV at −1 and −0.03 eV at −2. DD-RSH-CAM wasn't run in that cell, and its energies at those charges are given the same changes. A still larger cell might move a level by up to as much again, either way. Any other charge takes the change of the nearest one that was repeated.", "As the Fermi level rises through the gap, the defect's charge goes from 0 to −1, then −2. (0/−1) lies 0.35 eV above the valence-band top and 1.96 eV below the conduction-band bottom. (−1/−2) lies 0.75 eV above the valence-band top and 1.56 eV below the conduction-band bottom. No positive state was found to be stable in the gap.", "Counting from the valence-band top, the study from r²SCAN's energies, in HSE06's gap of 2.3 eV, has (0/−1) at 0.20 eV; (−1/−2) at 0.54 eV. That puts (0/−1) 2.06 eV and (−1/−2) 1.72 eV below HSE06's conduction-band bottom. Not all of that study's levels are settled.", "At a charge of −2, it has 4 Ga at 2.07 Å, where P had 4 Ga at 2.36 Å. At a charge of −1, with one unpaired electron and 63% of the atoms' spin on one B, two P and two Ga, it has 4 Ga at 2.08 to 2.15 Å, where P had 4 Ga at 2.36 Å. At a charge of 0, it has 4 Ga at 2.07 to 2.19 Å, where P had 4 Ga at 2.36 Å.", "The defect's own relaxation in DD-RSH-CAM gained 0.04 eV at 0, 0.03 eV at −1 and 0.01 eV at −2.", "At a charge of −1 the defect can capture an electron from the conduction-band bottom, which frees 1.56 eV. The atoms then move, by 1.7 amu^½ Å in mass-weighted distance, and give 0.25 eV to phonons, so the emission peaks at 1.31 eV. Of that relaxation, 0.06 eV is the correction for the cell's size, mostly for the ions' polarisation beyond it. The motion and its forces are only those within the cell. By the forces that set off that motion, the phonons' mean energy is 44 meV, and so the Huang–Rhys factor is 5.6. That makes the band 0.24 eV wide at half its height in the cold, and 0.29 eV at 300 K. The two states' parabolas cross 1.8 eV up, which is the classical barrier to capture without light. Any error in DD-RSH-CAM's gap passes into these energies. Stiff modes rule the phonons' mean energy, so the Huang–Rhys factor is a lower bound. This hybrid's light, as it's calculated here, wasn't checked against measurement.", "No run was made at a positive charge, since the search stops where PBEsol shows no level of the defect's own for more holes, so such a state isn't ruled out."]}, "run_times": ["HSE06 single point, with a search for lower states, in our DFT code, 2 runs (54 atoms): 87 to 99 s each on 8 vCPUs (AMD EPYC, Intel Xeon).", "HSE06 relaxation, with a search for lower states, in our DFT code, 5 runs (54 atoms): 44 to 437 s each on 8 vCPUs (AMD EPYC, Intel Xeon).", "HSE06 band edges of the host in our DFT code (2 atoms): 6 s on 16 vCPUs (AMD EPYC).", "DD-RSH-CAM single point, with a search for lower states, in our DFT code, 2 runs (54 atoms): 87 to 125 s each on 8 vCPUs (AMD EPYC).", "DD-RSH-CAM relaxation, with a search for lower states, in our DFT code, 5 runs (54 atoms): 57 to 503 s each on 8 vCPUs (AMD EPYC, Intel Xeon).", "DD-RSH-CAM band edges of the host in our DFT code (2 atoms): 6 s on 16 vCPUs (AMD EPYC).", "HSE06 single point of a reference in our DFT code, 2 runs (4 to 12 atoms): 9 to 18 s each on 8 vCPUs (AMD EPYC).", "r²SCAN single point, with a search for lower states, in our DFT code, 4 runs (54 atoms): 28 to 66 s each on 8 vCPUs (AMD EPYC).", "r²SCAN single point of a reference in our DFT code, 2 runs (4 to 12 atoms): 3 to 5 s each on 8 vCPUs (AMD EPYC)."]}